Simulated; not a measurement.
{"formula": "ZnIn2", "space_group": "I4/mcm", "property": "relaxed structure and formation energy", "method": {"name": "r²SCAN", "program": "dft", "known_error": "On alloys and other crystals with few anions or none in our tests, it missed measured formation enthalpies by 0.05 eV per atom and volumes by 1.5% on average. Its competing phases and elements may have used any of our builds. Put on one zero, their energies agreed within 0.13 meV per atom in nine of ten, but about one magnetic run in fifty ended in another state."}, "notes": ["A learned potential took the relaxation's first steps, and DFT finished it. No distortion of lower symmetry was looked for, except any that an order of spins or orbitals brings, so the crystal may be unstable against one.", "The hull is built from a list of measured and predicted phases of these elements, in the same method. Most of those were relaxed by a learned potential and then loosely by DFT, which in a few left the potential's cell as it was.", "The states at the Fermi level are averaged over about 0.1 eV.", "The formation energy is relative to hcp Zn and tetragonal In."], "caution": "Some of these results are doubtful; see the notes after them.", "values": {"formation_energy_eV_per_atom": 0.027, "energy_above_hull_meV_per_atom": 40, "cohesive_energy_eV_per_atom": 2.06, "band_gap_eV": 0.0, "states_at_fermi_level_per_eV_per_atom": 0.37, "unenhanced_sommerfeld_coefficient_mJ_per_K2_per_mol_of_atoms": 0.88, "density_g_per_cm3": 7.39, "volume_Å3_per_atom": 22.09, "magnetic_order": "none", "dimensions_of_bonding": 3, "is_polar": false, "nearest_neighbours_Å": {"Zn–Zn": 2.62, "Zn–In": 2.99}, "neighbours": {"Zn": "2 Zn at 2.62 Å (180° apart) and 8 In at 2.99 Å", "In": "4 Zn at 2.99 Å and 7 In (1 at 3.13, 2 at 3.24 and 4 at 3.43 Å)"}, "lowest_mixture_of_other_formulas": [{"formula": "In", "space_group": "Cmce", "share_of_atoms": 0.667, "formation_energy_eV_per_atom": -0.019, "lies_below_the_elements_reference": true, "structure_is_by_analogy": true}, {"formula": "Zn", "share_of_atoms": 0.333}], "energy_above_that_mixture_meV_per_atom": 40}, "structure": {"cell": {"a": 7.106, "c": 5.25}, "sites": [["Zn", "4a", 0, 0, 0.25], ["In", "8h", 0.1556, 0.6556, 0]], "relaxed_in": "r²SCAN", "before_relaxation": {"source": "a calculated one from the Alexandria database", "space_group": "I4/mcm", "cell": {"a": 7.179, "c": 5.354}, "sites": [["Zn", "4a", 0, 0, 0.25], ["In", "8h", 0.1561, 0.6561, 0]]}}, "notes_on_the_results": {"notes": ["Another structure of this formula, one from Alexandria in space group Fm-3m, lies 38 meV per atom below the crystal. That structure has a formation energy of −0.011 eV per atom and 23.1 Å³ per atom, and is listed with 3 atoms in its primitive cell. On its own mesh of k-points, that structure's gap is zero in r²SCAN.", "The relaxed crystal is itself among the listed phases, one from Alexandria.", "No lower state came from starting with parallel spins."]}, "run_times": {"relaxation_and_ground_state": ["The learned potential PET-MAD, first guess at the structure, which DFT may not use (6 atoms): 19 s on 4 vCPUs (AMD EPYC).", "r²SCAN single point, 5 runs (6 atoms): from 3 s (256 k-points, light settings) to 10 s (256 k-points, spin-polarised, light settings) on 4 vCPUs, summing to 35 s.", "r²SCAN relaxation (6 atoms, 7×7×7 k-mesh, 8 steps): 22 s on 4 vCPUs (Intel Xeon Platinum 8488C).", "r²SCAN relaxation (6 atoms, 640 k-points, 9 steps): 9 s on 16 vCPUs (AMD EPYC).", "r²SCAN single point with band energies (6 atoms, 320 k-points, bands at 216 k-points): 18 s on 4 vCPUs (Intel Xeon Platinum 8488C).", "Together these used 8.7 vCPU-minutes."]}}